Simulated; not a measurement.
{"formula": "SrCa4O5", "space_group": "C2/m", "property": "self-trapping of a carrier as a small polaron", "of": {"carrier": "electron"}, "method": {"name": "r²SCAN supercell at one k-point, searched from several distortions in PBEsol, with the carrier's self-interaction avoided by taking its energy from an orbital of the distorted, neutral cell and its forces from a run with a twentieth of it", "program": "VASP 6.6.1, with our DFT code for the permittivities", "known_error": "In 34 cases in oxides and halides, of which only three were free holes, it agreed with measurement on whether a carrier traps itself."}, "notes": ["A starting distortion around a single atom was calculated for Ca and Sr, and for no other element.", "Only a few of the crystal's bonds and sites were distorted, so a trap elsewhere isn't ruled out.", "The remaining notes are on the crystal's structure and ground state.", "The gap in r²SCAN is typically 20 to 30% too narrow, by our tests."], "structure": {"cell": {"a": 11.429, "b": 3.44, "c": 8.452, "beta": 119.49}, "sites": [["Sr", "2a", 0, 0, 0], ["Ca", "4i", 0.1979, 0, 0.7962], ["Ca", "4i", 0.399, 0, 0.5952], ["O", "2c", 0, 0, 0.5], ["O", "4i", 0.2039, 0, 0.3082], ["O", "4i", 0.3951, 0, 0.1074]], "relaxed_in": "r²SCAN", "starting_structure": "a calculated one from the Alexandria database"}, "values": {"trapping_energy_eV": 0.0}, "ground_state": {"method": "r²SCAN", "program": "our DFT code", "energy_above_hull_meV_per_atom": 20, "magnetic_order": "none"}, "notes_on_the_results": {"notes": ["The supercell has 80 atoms, and its images lie 10.9 Å apart. In that cell, at one mean-value k-point, away from Γ, VASP relaxed four starting distortions with PBEsol, in which none bound the electron, and then the likeliest of them with r²SCAN. In r²SCAN, at that k-point, the undistorted cell's lowest empty orbital is 76% on Ca and 21% on Sr, counting only what lies within spheres about the atoms, which would miss much of it if it is s-like.", "No self-trapped electron was found. From the likeliest starting structure it spread too far to count as localised in both functionals, even when the forces that it exerts on the atoms were artificially increased. So the trapping energy is given as 0. A large polaron, wider than the cell, isn't ruled out."]}, "run_times": {"this_property": ["Our DFT code, r²SCAN single point (10 atoms, 81 k-points): 8 s on 4 vCPUs (AMD EPYC).", "Our DFT code, r²SCAN DFPT Γ-point phonons, permittivity and Born charges with their ground state (10 atoms, 81 k-points, further k-points of its own for the field's response): 19 s on 16 vCPUs (AMD EPYC).", "pydefect, finite-size charge corrections: 2 s on 4 vCPUs (Intel Xeon)."]}}